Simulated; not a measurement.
{"formula": "Tm5S7", "space_group": "C2/m", "property": "plasma frequency and Fermi velocity", "method": {"name": "r²SCAN", "program": "Our DFT code and BoltzTraP2 26.3.1", "known_error": "In our tests on 28 metals, its plasma frequencies missed the measured ones by 13% in the median and were mostly too high, most of all in the magnets Fe and FeSn, at 1.7 and 2.6 times the measured."}, "notes": ["BoltzTraP2 interpolated the bands from 624 irreducible k-points. The sums over the Fermi surface are at 300 K, without spin–orbit coupling. The plasma frequency is Drude's, unscreened. All electrons are taken to have one mean free path λ, which isn't calculated. Correlations that make electrons heavier are left out.", "The remaining notes are on the crystal's structure and ground state.", "Tm is calculated as trivalent, with its 4f electrons held in the core, so their moment and levels are left out. Its PAW file is pslibrary's, regenerated with an added f projector that was set by agreement with VASP."], "values": {"plasma_frequency_eV": 2.27, "rms_fermi_velocity_1e5_m_per_s": 6.31, "resistivity_times_mean_free_path_1e-16_ohm_m2": 61.7, "lowest_plasma_frequency_eV": 0.97, "highest_plasma_frequency_eV": 3.44, "resistivity_times_mean_free_path_along_best_axis_1e-16_ohm_m2": 27.6, "resistivity_times_mean_free_path_along_worst_axis_1e-16_ohm_m2": 295}, "structure": {"cell": {"a": 12.605, "b": 3.736, "c": 11.434, "beta": 104.54}, "sites": [["Tm", "2a", 0, 0, 0], ["Tm", "4i", 0.1117, 0, 0.4215], ["Tm", "4i", 0.2998, 0, 0.1872], ["S", "2d", 0, 0.5, 0.5], ["S", "4i", 0.0413, 0, 0.7851], ["S", "4i", 0.259, 0, 0.6467], ["S", "4i", 0.3412, 0, 0.9484]], "relaxed_in": "r²SCAN", "starting_structure": "a calculated one from the Materials Project"}, "ground_state": {"method": "r²SCAN", "program": "our DFT code", "energy_above_hull_meV_per_atom": 5, "magnetic_order_without_4f_moments": "none"}, "notes_on_the_results": {"notes": ["The plasma frequency is 3.44 eV along b, 1.63 at 8° from a and 0.97 at 8° from the normal to the ab plane, with a root mean square of 2.27. On their own k-mesh, these sums have 0.11 states per eV and atom at the Fermi level.", "The resistivity times λ is 27.6 × 10⁻¹⁶ Ω m² along b, 111 at 6° from a and 295 at 6° from the normal to the ab plane, with a harmonic mean of 61.7."]}, "run_times": {"this_property": ["Our DFT code, r²SCAN single point with band energies, 5 runs (12 atoms, 192 k-points): from 12 s (bands at 96 k-points) to 31 s (bands at 624 k-points) on 16 vCPUs (AMD EPYC), summing to 1.7 min.", "BoltzTraP2, band interpolation and Boltzmann transport, 3 runs (12 atoms, 3 bands): from 3 s (96 irreducible k-points) to 5 s (624 irreducible k-points) on 4 vCPUs (AMD EPYC), summing to 12 s.", "Together these used 28 vCPU-minutes."]}}